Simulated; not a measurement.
{"formula": "YBi3Ru4O14", "space_group": "R-3m", "property": "Bader charges", "method": {"name": "r²SCAN, with Bader's analysis of the density", "program": "our DFT code", "known_error": "In our tests on over 100 crystals, our DFT code's and VASP's mean charges of an element differed by 0.01 e in the median, and by about 0.3 e at most, in perchlorates, where our DFT code's match a calculation with all the electrons."}, "notes": ["Sites are numbered by element in the order of the structure's list, and are given only where an element's atoms differ by 0.05 e or more.", "A Bader charge is not an oxidation state: in a salt it's usually smaller, and in an alloy it also counts how the atoms share the space.", "Our own script averages the atoms' charges, and gives any maximum of the density on a bond between two like atoms of a non-metal or metalloid to those atoms.", "Electrons between the atoms, as in an electride, count as an atom's unless the density has a maximum there.", "The values leave out spin–orbit coupling.", "The remaining notes are on the crystal's structure and ground state.", "Without a U, r²SCAN can turn an insulating oxide or halide with moments into a metal.", "The magnetic orders were compared without spin–orbit coupling, which is strong on Ru, and can change which is lowest.", "r²SCAN can give a metal moments that are too large, or that the real one lacks, and can choose the wrong order."], "caution": "The crystal's structure or ground state is in some doubt; see the notes after the results.", "values": {"mean_charges_e": {"Y": 2.27, "Bi": 2.0, "Ru": 1.87, "O": -1.12}, "charges_of_unlike_sites_e": {"O1": -1.33, "O2": -1.07, "O3": -1.11}, "mean_basin_volumes_Å3": {"Y": 12.4, "Bi": 16.5, "Ru": 11.1, "O": 11.9}}, "structure": {"cell": {"a": 7.245, "c": 17.956}, "sites": [["Y", "3a", 0, 0, 0], ["Bi", "9d", 0.5, 0, 0.5], ["Ru", "3b", 0, 0, 0.5], ["Ru", "9e", 0.5, 0, 0], ["O", "6c", 0, 0, 0.1201], ["O", "18h", 0.1357, 0.8643, 0.4428], ["O", "18h", 0.1377, 0.8623, 0.6934]], "relaxed_in": "r²SCAN", "starting_structure": "a calculated one from the Materials Project"}, "ground_state": {"method": "r²SCAN", "program": "our DFT code", "energy_above_hull_meV_per_atom": 8, "magnetic_order": "ferrimagnetic", "kind_of_order_is_decided_in_this_method": false}, "notes_on_the_results": {"notes": ["The remaining notes are on the crystal's structure and ground state.", "The magnetic order is undecided, since the lowest states are too close to rank with confidence.", "A distortion to a lower symmetry shifts atoms by up to 0.02 Å, which is averaged out in the structure that is given."]}, "run_times": {"this_property": ["Our DFT code, r²SCAN single point with Bader charges (22 atoms, 7×7×7 k-mesh, spin-polarised): 2.3 min on 16 vCPUs (AMD EPYC)."]}}